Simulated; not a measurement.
{"formula": "VSbO4", "space_group": "Pnna", "property": "large polarons", "method": {"name": "r²SCAN, by Fröhlich's model and Feynman's solution of it, from the band masses, the Born charges and the vibrations at Γ", "program": "dft", "known_error": "In our tests on six simple semiconductors and halides, the electrons' coupling lay within 20% of the value that follows from measurements in five (listed by Devreese, arXiv:cond-mat/0004497) and was half of it in CuCl (whose measured phonon we took from memory), and holes, edges of d or f bands and compounds of Pb, Bi or Po weren't tested."}, "notes": ["The values leave out spin–orbit coupling.", "The remaining notes are on the crystal's structure and ground state.", "The gap in r²SCAN is typically 20 to 30% too narrow, by our tests."], "caution": "Some of these results are doubtful; see the notes after them.", "values": {"electron_frohlich_coupling": null, "electron_polaron_binding_meV": null, "electron_polaron_mass_m_e": null, "hole_frohlich_coupling": null, "hole_polaron_binding_meV": null, "hole_polaron_mass_m_e": null, "mean_longitudinal_polar_phonon_meV": null}, "structure": {"cell": {"a": 5.531, "b": 11.317, "c": 4.79}, "sites": [["V", "4d", 0.1555, 0.25, 0.25], ["Sb", "4c", 0.25, 0, 0.7019], ["O", "8e", 0.0789, 0.0986, 0.4105], ["O", "8e", 0.1602, 0.7021, 0.4982]], "relaxed_in": "r²SCAN", "starting_structure": "a guess, made by putting other elements into another crystal's structure, and relaxing or resizing it with learned potentials"}, "ground_state": {"method": "r²SCAN", "program": "dft", "energy_above_hull_meV_per_atom": 22, "magnetic_order": "none"}, "notes_on_the_results": {"notes": ["A vibration at Γ is too near zero to tell whether the crystal would distort. It lies at 15i cm⁻¹, and its kinetic energy is 56% O and 42% Sb. The model can't be solved with that vibration. ε∞, which doesn't depend on the vibrations, is 6.39.", "The remaining notes are on the crystal's structure and ground state.", "The crystal lies 22 meV per atom above another structure of this formula, one from the Materials Project in space group I4_1md."]}, "run_times": {"this_property": ["r²SCAN DFPT Γ-point phonons, permittivity and Born charges with their ground state (24 atoms, 48 k-points, further k-points of its own for the field's response): 43 s on 16 vCPUs (AMD EPYC).", "r²SCAN DFPT Γ-point phonons with their ground state (24 atoms, 210 k-points): 5.0 min on 16 vCPUs (Intel Xeon).", "r²SCAN single point with band energies, 2 runs (24 atoms, 32 k-points): 16 s (bands at 99 k-points) and 17 s (bands at 106 k-points) on 16 vCPUs (Intel Xeon).", "r²SCAN single point with band energies, 4 runs (24 atoms, 32 k-points): from 12 s (bands at 6 k-points) to 25 s (bands at 1 k-point) on 4 vCPUs (Intel Xeon), summing to 66 s.", "Together these used 1.7 vCPU-hours."]}}